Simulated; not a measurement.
{"formula": "Sr2RuRh3Si4", "space_group": "P-4m2", "property": "optical response and colour of a metal", "method": {"name": "r²SCAN", "program": "dft", "known_error": "In our tests on 21 metals, its reflectance near 633 nm missed the measured one by 4 percentage points in the median, but by 19 to 28 in copper, TiN and AuAl₂, and in an earlier test by 38 in VN."}, "notes": ["The spectrum is that of independent particles, without local fields or spin–orbit coupling. The free electrons' damping isn't calculated, but taken as 0.1 eV. The transitions between bands are smeared by 0.1 eV, and their lifetimes, which would smooth peaks and dips, are left out.", "A reflectance is a flat surface's at normal incidence, and the colour is that of its mirror reflection in daylight. They and ε are means over polarisations. The film is free-standing and has that mean ε, and the sunlight is AM1.5G. The sphere is far smaller than the wavelength, and a value for a range is a mean over photon energy. The dip is the lowest clear local minimum from 390 to 750 nm, and its place is only rough.", "The lowest plasmon is taken as the first energy at which ε₁ rises through zero with an ε₂ under 2, or under 5 if that zero is sharp. The strongest peak of energy loss can lie far higher. Over 8 eV ε₁ often grazes zero, so the plasmon can be many eV wide, and another zero could have counted. Its energy hasn't been tested against measurement."], "structure": {"cell": {"a": 4.145, "c": 10.523}, "sites": [["Sr", "2g", 0, 0.5, 0.2475], ["Ru", "1a", 0, 0, 0], ["Rh", "1b", 0.5, 0.5, 0], ["Rh", "1c", 0.5, 0.5, 0.5], ["Rh", "1d", 0, 0, 0.5], ["Si", "2g", 0, 0.5, 0.613], ["Si", "2g", 0, 0.5, 0.8924]], "relaxed_in": "r²SCAN", "starting_structure": "a guess, made by putting other elements into another crystal's structure, and relaxing or resizing it with learned potentials"}, "values": {"unscreened_plasma_energy_of_free_electrons_eV": 3.73, "least_unscreened_plasma_energy_over_polarisations_eV": 3.4, "polarisation_of_plasmon_and_onset": "along c", "lowest_plasmon_eV": 14.48, "interband_onset_eV": null, "reflectance_percent": {"450 nm": 40, "550 nm": 43, "633 nm": 45, "650 nm": 45}, "permittivity_at_633_nm": {"ε1": 1.9, "ε2": 15}, "dip_in_reflectance": {"wavelength_nm": 490, "reflectance_percent": 39}, "interband_ε2": {"0.5 eV": 30, "0.75 eV": 25, "1 eV": 20, "1.25 eV": 16, "1.5 eV": 17, "2 eV": 14, "3 eV": 13, "5 eV": 5.8}, "colour_CIELAB": {"L*": 72, "a*": 2, "b*": 2, "C*": 3}, "sunlight_absorbed_by_an_opaque_piece_percent": 49, "daylight_through_a_10_nm_film_percent": 34, "width_of_hyperbolic_range_eV": 0.0, "absorption_of_a_small_sphere_in_water_um2_per_um3": {"400 to 700 nm": 17, "700 to 1350 nm": 8.3}, "mean_interband_ε2_from_800_to_2500_nm": 21}, "ground_state": {"method": "r²SCAN", "program": "dft", "energy_above_hull_meV_per_atom": 0, "magnetic_order": "none"}, "notes_on_the_results": {"notes": ["The free electrons' plasma energy is 3.73 eV (3.4 across c and 4.3 along c). The plasmon is given for light polarised along c, where the crystal conducts best. That polarisation's ε₁ first rises through zero at 1.78 eV, but with an ε₂ of 6.3 that is too damped to count as a plasmon. The lowest zero that is sharp, or has little loss, is the plasmon at 14.48 eV.", "For light polarised along c, the ε₂ of the transitions between bands is already over 1 at 0.3 eV, the lowest energy that is looked at, so no onset is given. A clear window, in which it stays under 1 just above the plasmon, is looked for only where the plasmon lies under 5 eV.", "At 633 nm, by axis, ε is 1.9 + 19i across c and 1.9 + 7.7i along c. Depending on the polarisation, it reflects 51% across c and 33% along c, a contrast of 18 points.", "Between 0.5 and 5 eV, a small sphere of it in water absorbs with its most prominent peak at 1.68 eV, where its cross-section for each volume is 15 μm² per μm³ and ε is −2.5 + 6.2i for the polarisation that absorbs most. By 5 eV that cross-section has risen further, to 62. The sphere's plasmon needs ε₁ near −3.5 and a small ε₂.", "From 3.03 eV to 5.09 eV, ε₁ is negative for one polarisation and positive for another, and that is the widest of several such stretches. But to count as hyperbolic it has to be larger in size than ε₂ in both, and no such range is 0.05 eV wide. Within that stretch it comes nearest at 4.52 eV, where ε is −1.7 + 5.7i across c and 4.5 + 6.4i along c."]}, "run_times": {"this_property": ["r²SCAN single point with independent-particle optics (10 atoms, 324 k-points, 162-point k-mesh for the optics, 138 bands, k·p interpolation between the k-points): 2.1 min on 4 vCPUs (AMD EPYC)."]}}